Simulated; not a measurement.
{"formula": "Sc3InAl", "space_group": "Cmcm", "property": "magnetic moments under pressure", "method": {"name": "r²SCAN, from cells of slightly less and more volume with the shape and atoms relaxed, at 0 K", "program": "dft", "known_error": "In our tests of r²SCAN on three strongly magnetic metals, the net moment's fall with pressure was within 12% of the measured one in two of them, but three times too small in YFe₂, and in 29 crystals whose d ln m/d ln V was 1 or more, another meta-GGA found no magnetic order in half, and typically differed by a factor of two in the rest."}, "caution": "The crystal's structure or ground state is in some doubt; see the notes after the results.", "values": {"log_moment_slope_with_log_volume": 1.11, "hydrostatic_bulk_modulus_GPa": 71.7}, "structure": {"cell": {"a": 4.483, "b": 21.578, "c": 4.484}, "sites": [["Sc", "4c", 0, 0.0568, 0.25], ["Sc", "4c", 0, 0.25, 0.25], ["Sc", "4c", 0, 0.4431, 0.25], ["In", "4c", 0, 0.6534, 0.25], ["Al", "4c", 0, 0.8464, 0.25]], "relaxed_in": "r²SCAN", "starting_structure": "a calculated one from the Alexandria database"}, "ground_state": {"method": "r²SCAN", "program": "dft", "energy_above_hull_meV_per_atom": 81, "magnetic_order": "ferrimagnetic", "kind_of_order_is_decided_in_this_method": false}, "notes_on_the_results": {"notes": ["With 2% less and more volume (steps of 0.02 in ln V), and the shape and atoms relaxed, in the same magnetic order, the pressure changes by +1.49 and −1.38 GPa, which is a bulk modulus of 71.7 GPa. Each 1% of volume changes a by 0.40%, b by 0.19% and c by 0.41%.", "The integral of the spin density's size, which is 0.20 μB per atom, changes by −2.01% when squeezed and by +2.42% when stretched, so d ln m/d ln V is 1.11. The net moment changes by −0.016 and +0.020 μB per formula unit.", "The remaining notes are on the crystal's structure and ground state.", "The magnetic order is undecided, since the lowest states are too close to rank with confidence. DFT often gives a metal weak moments that the real one lacks, so this one's may not be real."]}, "run_times": {"this_property": ["r²SCAN relaxation in a fixed cell, 6 runs (10 atoms, 432 k-points, spin-polarised): from 34 s (2 steps) to 62 s (3 steps) on 16 vCPUs (Intel Xeon), summing to 4.5 min."]}}